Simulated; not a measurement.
{"material": "amorphous Zr₀.₆Hf₀.₄O₂ on GaAs", "family": "amorphous insulators on silicon, germanium and other cubic channels", "design": {"channel": "GaAs", "host": "Zr", "guest": "Hf", "share": 0.4, "nitrogen": 0}, "what": "one periodic stack of amorphous Zr₀.₆Hf₀.₄O₂ and GaAs(001), with two interfaces", "formula": "Ga48Hf17Zr25As40O96", "method": "A stack is periodic, with two abrupt interfaces on GaAs(001), and has no native oxide, interlayer, hydrogen or fixed charge. Both of the channel's faces end in Ga. The insulator has just enough extra anions to take the electrons of the faces' cut bonds. The insulator was melted and quenched between the faces by the learned potential PET-MAD, with every mass set to 25 u, under restraints that keep the channel whole, its back bonds free of anions, the anions apart and the film unpolarised. Then r²SCAN relaxed it for up to about eight steps at one k-point, with the channel's inner planes held, and lined up the two sides by the potentials at their atoms. The insulator's edges are medians over 6 cells of the glass alone, which PET-MAD quenched and r²SCAN relaxed. They are from PBE0 with 1/ε∞ of exact exchange, in one snapshot of PET-MAD's zero-point and 300 K vibrations. The channel's edges are HSE06's at r²SCAN's lattice, with the valence edge raised as spin–orbit coupling raises r²SCAN's. The code is our DFT code, but for the channel's lattice and spin–orbit shift and the glass's ε∞, which are VASP's.", "check_against_measurements": {"summary": "This method failed its check, against internal photoemission from one group on 12 channels and photoemission from seven groups on silicon. Between channels, a change in the insulator's conduction edge over the channel's valence edge was 0.68 eV off (root mean square), where 0.5 was allowed and predicting no change gives 0.70. A change of insulator was 0.69 eV off for electrons, against 0.64, and 0.87 for holes, against 0.92. Without silica, both were about twice as far off as predicting no change. Against internal photoemission, the conduction edges of insulators other than silica lay 0.5 eV too low on silicon, on average, and 0.5 eV too high on germanium. Barriers for holes were 0.7 eV too high on average, and Al₂O₃'s and HfO₂'s on silicon 0.9 to 2.3 eV too high. Nine of the alloy channels weren't compared, SiGe among them. The channel's gap, which the barrier for electrons subtracts, is unchecked, as are the density, the permittivity and the bonds.", "properties": {}}, "caveats": ["The potential feels no long-range field, and it sets where the ions near the interface end up, and so the interface's dipole. Melting eight pairs again in r²SCAN moved their mean barriers by up to 0.7 eV, and the standard errors leave that out.", "A stack has a gap if r²SCAN gives it over 0.3 eV at its one k-point. The others are averaged in, and the mean is unsound if they are the majority.", "By our own rule, a cell is partly crystallised if its cations' strongest Bragg peak is over half a perfect crystal's. Glassy ones have 0.15 to 0.4 of it, and some lie between.", "The hybrid's gaps of these glasses can miss those of real films by about 2 eV either way. Silica's is 9.9 eV against a measured 8.9 (Afanas'ev and Stesmans, 2000)."], "this_stack": {"electron_barrier_ev": 1.681, "hole_barrier_ev": 2.721, "r2scan_gap_at_one_k_point_ev": 1.557}, "mean_of_all_stacks": {"electron_barrier_ev": 1.685, "hole_barrier_ev": 2.717, "percent_with_a_gap": 100.0}, "partly_crystallised": false, "strongest_bragg_peak_of_the_cations": 0.279, "mean_atom_of_the_channel_faces": {"bonds_to_insulator_anions": 2.0, "bonds_to_insulator_cations": 0.062, "bonds_along_the_face": 0.0, "share_with_under_four_bonds": 0.0}, "largest_force_left_ev_angstrom": 0.107, "quench_ps": 13.8, "structure_from_learned_potential": {"lattice_angstrom": [[11.336, 0.0, 0.0], [0.0, 11.336, 0.0], [0.0, 0.0, 30.553]], "sites_fractional": [["Ga", 0.9849, 0.9933, 0.4652], ["Ga", 0.2368, 0.2632, 0.458], ["Ga", 0.0075, 0.5325, 0.4635], ["Ga", 0.2395, 0.7277, 0.461], ["Ga", 0.4972, 0.031, 0.4755], ["Ga", 0.7456, 0.2299, 0.4694], ["Ga", 0.4661, 0.4611, 0.4706], ["Ga", 0.7566, 0.7714, 0.4596], ["As", 0.1102, 0.3861, 0.4155], ["As", 0.3695, 0.1274, 0.4206], ["As", 0.1248, 0.8752, 0.4204], ["As", 0.3761, 0.6095, 0.4186], ["As", 0.6251, 0.3707, 0.4253], ["As", 0.875, 0.1263, 0.4181], ["As", 0.6068, 0.8851, 0.4226], ["As", 0.8736, 0.6358, 0.415], ["Ga", 0.9972, 0.2505, 0.3707], ["Ga", 0.2497, 0.9979, 0.3726], ["Ga", 0.003, 0.754, 0.3702], ["Ga", 0.2481, 0.498, 0.3703], ["Ga", 0.5023, 0.2504, 0.3734], ["Ga", 0.744, 0.9977, 0.3734], ["Ga", 0.4981, 0.7479, 0.3739], ["Ga", 0.7479, 0.4993, 0.3734], ["As", 0.125, 0.125, 0.3247], ["As", 0.375, 0.375, 0.3247], ["As", 0.125, 0.625, 0.3247], ["As", 0.375, 0.875, 0.3247], ["As", 0.625, 0.125, 0.3247], ["As", 0.875, 0.375, 0.3247], ["As", 0.625, 0.625, 0.3247], ["As", 0.875, 0.875, 0.3247], ["Ga", 0.0, 0.0, 0.2783], ["Ga", 0.25, 0.25, 0.2783], ["Ga", 0.0, 0.5, 0.2783], ["Ga", 0.25, 0.75, 0.2783], ["Ga", 0.5, 0.0, 0.2783], ["Ga", 0.75, 0.25, 0.2783], ["Ga", 0.5, 0.5, 0.2783], ["Ga", 0.75, 0.75, 0.2783], ["As", 0.125, 0.375, 0.2319], ["As", 0.375, 0.125, 0.2319], ["As", 0.125, 0.875, 0.2319], ["As", 0.375, 0.625, 0.2319], ["As", 0.625, 0.375, 0.2319], ["As", 0.875, 0.125, 0.2319], ["As", 0.625, 0.875, 0.2319], ["As", 0.875, 0.625, 0.2319], ["Ga", 0.0, 0.25, 0.1855], ["Ga", 0.25, 0.0, 0.1855], ["Ga", 0.0, 0.75, 0.1855], ["Ga", 0.25, 0.5, 0.1855], ["Ga", 0.5, 0.25, 0.1855], ["Ga", 0.75, 0.0, 0.1855], ["Ga", 0.5, 0.75, 0.1855], ["Ga", 0.75, 0.5, 0.1855], ["As", 0.125, 0.125, 0.1391], ["As", 0.375, 0.375, 0.1391], ["As", 0.125, 0.625, 0.1391], ["As", 0.375, 0.875, 0.1391], ["As", 0.625, 0.125, 0.1391], ["As", 0.875, 0.375, 0.1391], ["As", 0.625, 0.625, 0.1391], ["As", 0.875, 0.875, 0.1391], ["Ga", 0.0013, 0.9989, 0.0877], ["Ga", 0.2553, 0.2438, 0.0971], ["Ga", 0.9974, 0.5038, 0.0937], ["Ga", 0.2542, 0.7551, 0.0887], ["Ga", 0.5067, 0.9945, 0.0915], ["Ga", 0.7566, 0.2413, 0.0929], ["Ga", 0.4903, 0.5135, 0.0957], ["Ga", 0.7596, 0.7467, 0.0912], ["As", 0.1369, 0.3774, 0.0566], ["As", 0.379, 0.1318, 0.048], ["As", 0.1421, 0.8846, 0.0353], ["As", 0.3875, 0.6355, 0.0412], ["As", 0.6247, 0.3848, 0.0583], ["As", 0.8797, 0.1292, 0.0393], ["As", 0.6489, 0.8816, 0.0444], ["As", 0.8924, 0.6291, 0.0415], ["Ga", 0.0296, 0.2617, 0.0056], ["Ga", 0.2408, 0.0636, 0.9911], ["Ga", 0.0624, 0.7218, 0.9904], ["Ga", 0.257, 0.4896, 0.0066], ["Ga", 0.4774, 0.3002, 0.0134], ["Ga", 0.7784, 0.9874, 0.987], ["Ga", 0.5504, 0.7424, 0.9975], ["Ga", 0.7374, 0.5038, 0.0102], ["O", 0.8769, 0.7115, 0.7797], ["Zr", 0.0916, 0.6013, 0.5576], ["O", 0.3369, 0.364, 0.4885], ["Zr", 0.2169, 0.4072, 0.8463], ["O", 0.8065, 0.0371, 0.5821], ["Hf", 0.5148, 0.756, 0.8855], ["O", 0.9812, 0.9005, 0.6128], ["Zr", 0.3614, 0.8629, 0.6902], ["O", 0.4665, 0.5243, 0.7267], ["O", 0.3449, 0.7491, 0.8999], ["O", 0.5094, 0.7678, 0.8165], ["Hf", 0.0357, 0.773, 0.7852], ["Zr", 0.378, 0.0611, 0.6023], ["O", 0.4776, 0.1707, 0.6475], ["Zr", 0.5637, 0.5142, 0.5869], ["Zr", 0.186, 0.7351, 0.8744], ["Hf", 0.5214, 0.4739, 0.8366], ["O", 0.513, 0.9333, 0.8705], ["O", 0.5425, 0.2717, 0.9597], ["Zr", 0.9324, 0.2606, 0.6687], ["O", 0.2208, 0.3009, 0.9061], ["O", 0.1969, 0.0188, 0.5926], ["Zr", 0.3939, 0.4204, 0.6775], ["O", 0.3988, 0.4371, 0.6124], ["Zr", 0.6427, 0.0832, 0.5584], ["Zr", 0.8493, 0.9921, 0.6449], ["O", 0.3623, 0.0891, 0.9444], ["Zr", 0.3516, 0.7447, 0.556], ["Hf", 0.7983, 0.5123, 0.6554], ["O", 0.6936, 0.6047, 0.7134], ["O", 0.1653, 0.2413, 0.821], ["O", 0.8384, 0.0605, 0.7685], ["Hf", 0.4848, 0.1967, 0.8185], ["O", 0.1497, 0.2099, 0.5031], ["O", 0.2541, 0.5241, 0.695], ["O", 0.9864, 0.0799, 0.673], ["O", 0.292, 0.2179, 0.5789], ["O", 0.5865, 0.3374, 0.7963], ["O", 0.01, 0.7753, 0.8525], ["O", 0.1164, 0.1538, 0.9713], ["Hf", 0.2671, 0.5936, 0.7615], ["O", 0.1345, 0.5698, 0.9794], ["Zr", 0.8196, 0.751, 0.7201], ["O", 0.2809, 0.5834, 0.557], ["O", 0.5301, 0.2967, 0.7084], ["O", 0.2561, 0.8869, 0.8327], ["O", 0.6418, 0.613, 0.9773], ["O", 0.1048, 0.6551, 0.7374], ["Hf", 0.8889, 0.3704, 0.5638], ["Hf", 0.035, 0.5147, 0.9227], ["O", 0.5446, 0.173, 0.8872], ["O", 0.1154, 0.663, 0.6228], ["O", 0.7479, 0.8164, 0.5733], ["O", 0.0876, 0.0756, 0.8809], ["Hf", 0.7009, 0.5499, 0.9163], ["O", 0.3702, 0.7462, 0.748], ["O", 0.7488, 0.4105, 0.9592], ["O", 0.5258, 0.8429, 0.9492], ["Hf", 0.1534, 0.8518, 0.6183], ["O", 0.5286, 0.5748, 0.8908], ["O", 0.5195, 0.7743, 0.6807], ["O", 0.5118, 0.6898, 0.5846], ["O", 0.9935, 0.2383, 0.5983], ["O", 0.9535, 0.726, 0.5473], ["O", 0.6745, 0.8283, 0.7555], ["O", 0.3514, 0.8598, 0.6131], ["Zr", 0.5493, 0.6962, 0.7486], ["O", 0.48, 0.4774, 0.5309], ["O", 0.9552, 0.872, 0.7224], ["O", 0.3564, 0.7949, 0.4957], ["O", 0.6754, 0.0741, 0.9513], ["Hf", 0.5222, 0.0165, 0.926], ["O", 0.0087, 0.2373, 0.7318], ["O", 0.7193, 0.4673, 0.5601], ["O", 0.5769, 0.0533, 0.8003], ["Hf", 0.0831, 0.5795, 0.6779], ["O", 0.1752, 0.09, 0.7562], ["Zr", 0.9021, 0.8953, 0.5501], ["O", 0.8589, 0.8892, 0.4843], ["O", 0.7122, 0.6687, 0.5017], ["O", 0.4037, 0.3373, 0.8591], ["Hf", 0.6155, 0.8038, 0.6228], ["O", 0.9418, 0.5031, 0.5188], ["Zr", 0.9984, 0.0438, 0.7406], ["Zr", 0.6298, 0.4327, 0.7395], ["Hf", 0.6979, 0.2623, 0.9221], ["Hf", 0.1173, 0.1536, 0.561], ["O", 0.7507, 0.8576, 0.6665], ["Zr", 0.3028, 0.3965, 0.5548], ["Zr", 0.7991, 0.6369, 0.5558], ["O", 0.3543, 0.0825, 0.8356], ["O", 0.0531, 0.7307, 0.9299], ["Zr", 0.6408, 0.2615, 0.6503], ["O", 0.6147, 0.2323, 0.5853], ["O", 0.8216, 0.2615, 0.5205], ["O", 0.909, 0.6338, 0.6826], ["O", 0.1278, 0.6267, 0.4882], ["O", 0.8586, 0.8826, 0.9534], ["O", 0.8762, 0.5902, 0.9113], ["O", 0.4643, 0.0324, 0.5372], ["Zr", 0.3854, 0.2648, 0.9215], ["O", 0.612, 0.5625, 0.7908], ["O", 0.9158, 0.5332, 0.6], ["Zr", 0.871, 0.7943, 0.8967], ["O", 0.0075, 0.4209, 0.673], ["O", 0.5701, 0.9735, 0.6082], ["O", 0.1808, 0.6788, 0.8111], ["O", 0.3533, 0.3743, 0.9795], ["O", 0.3725, 0.2284, 0.7691], ["O", 0.8072, 0.3437, 0.6255], ["Zr", 0.4169, 0.9217, 0.8071], ["Zr", 0.1755, 0.2713, 0.7531], ["O", 0.4142, 0.9809, 0.7417], ["O", 0.6414, 0.1112, 0.4915], ["O", 0.6633, 0.3989, 0.8803], ["O", 0.7038, 0.6324, 0.6191], ["O", 0.0096, 0.3629, 0.958], ["O", 0.8607, 0.2115, 0.9108], ["O", 0.3606, 0.5258, 0.8161], ["O", 0.7704, 0.146, 0.6674], ["O", 0.7979, 0.9112, 0.854], ["O", 0.3232, 0.0308, 0.6678], ["O", 0.1299, 0.4191, 0.5628], ["O", 0.036, 0.3917, 0.8729], ["O", 0.1821, 0.5552, 0.8866], ["O", 0.0177, 0.0235, 0.5255], ["Hf", 0.1744, 0.0535, 0.8265], ["O", 0.1795, 0.4369, 0.7794], ["Zr", 0.0376, 0.2301, 0.9058], ["O", 0.6006, 0.443, 0.6499], ["Zr", 0.7292, 0.9583, 0.7987], ["O", 0.176, 0.7838, 0.5587], ["O", 0.0471, 0.9496, 0.7962], ["O", 0.7711, 0.3736, 0.7051], ["Hf", 0.4021, 0.1486, 0.7091], ["O", 0.2834, 0.2818, 0.695], ["O", 0.6988, 0.724, 0.8958], ["O", 0.1985, 0.8174, 0.6808]]}, "structure_after_r2scan": {"lattice_angstrom": [[11.336, 0.0, 0.0], [0.0, 11.336, 0.0], [0.0, 0.0, 30.553]], "sites_fractional": [["Ga", 0.9786, 0.9905, 0.4644], ["Ga", 0.2308, 0.2591, 0.4564], ["Ga", 0.9998, 0.5315, 0.461], ["Ga", 0.2327, 0.7259, 0.4596], ["Ga", 0.4921, 0.0321, 0.474], ["Ga", 0.7409, 0.2267, 0.4681], ["Ga", 0.4596, 0.4579, 0.4701], ["Ga", 0.7522, 0.7695, 0.4572], ["As", 0.1053, 0.3843, 0.4147], ["As", 0.367, 0.128, 0.4189], ["As", 0.1211, 0.8759, 0.4197], ["As", 0.3728, 0.6082, 0.4182], ["As", 0.6211, 0.3698, 0.4249], ["As", 0.8712, 0.1242, 0.4169], ["As", 0.6023, 0.8852, 0.4216], ["As", 0.8697, 0.6361, 0.4126], ["Ga", 0.9947, 0.2479, 0.3702], ["Ga", 0.2482, 0.9967, 0.3722], ["Ga", 0.0026, 0.7536, 0.3697], ["Ga", 0.2457, 0.4958, 0.3703], ["Ga", 0.5013, 0.2503, 0.3731], ["Ga", 0.7418, 0.9955, 0.373], ["Ga", 0.4956, 0.746, 0.3738], ["Ga", 0.7448, 0.4967, 0.3731], ["As", 0.125, 0.125, 0.3247], ["As", 0.375, 0.375, 0.3247], ["As", 0.125, 0.625, 0.3247], ["As", 0.375, 0.875, 0.3247], ["As", 0.625, 0.125, 0.3247], ["As", 0.875, 0.375, 0.3247], ["As", 0.625, 0.625, 0.3247], ["As", 0.875, 0.875, 0.3247], ["Ga", 0.0, 0.0, 0.2783], ["Ga", 0.25, 0.25, 0.2783], ["Ga", 0.0, 0.5, 0.2783], ["Ga", 0.25, 0.75, 0.2783], ["Ga", 0.5, 0.0, 0.2783], ["Ga", 0.75, 0.25, 0.2783], ["Ga", 0.5, 0.5, 0.2783], ["Ga", 0.75, 0.75, 0.2783], ["As", 0.125, 0.375, 0.2319], ["As", 0.375, 0.125, 0.2319], ["As", 0.125, 0.875, 0.2319], ["As", 0.375, 0.625, 0.2319], ["As", 0.625, 0.375, 0.2319], ["As", 0.875, 0.125, 0.2319], ["As", 0.625, 0.875, 0.2319], ["As", 0.875, 0.625, 0.2319], ["Ga", 0.0, 0.25, 0.1855], ["Ga", 0.25, 0.0, 0.1855], ["Ga", 0.0, 0.75, 0.1855], ["Ga", 0.25, 0.5, 0.1855], ["Ga", 0.5, 0.25, 0.1855], ["Ga", 0.75, 0.0, 0.1855], ["Ga", 0.5, 0.75, 0.1855], ["Ga", 0.75, 0.5, 0.1855], ["As", 0.125, 0.125, 0.1391], ["As", 0.375, 0.375, 0.1391], ["As", 0.125, 0.625, 0.1391], ["As", 0.375, 0.875, 0.1391], ["As", 0.625, 0.125, 0.1391], ["As", 0.875, 0.375, 0.1391], ["As", 0.625, 0.625, 0.1391], ["As", 0.875, 0.875, 0.1391], ["Ga", 0.0021, 0.9969, 0.0879], ["Ga", 0.2553, 0.2435, 0.0968], ["Ga", 0.9986, 0.5019, 0.0931], ["Ga", 0.2545, 0.7537, 0.0886], ["Ga", 0.5055, 0.9944, 0.0913], ["Ga", 0.7569, 0.2402, 0.093], ["Ga", 0.4917, 0.5113, 0.0953], ["Ga", 0.7598, 0.7457, 0.0909], ["As", 0.1353, 0.3731, 0.0549], ["As", 0.3757, 0.1287, 0.0469], ["As", 0.1406, 0.8799, 0.035], ["As", 0.3855, 0.6308, 0.0404], ["As", 0.622, 0.3793, 0.0574], ["As", 0.8772, 0.1247, 0.0392], ["As", 0.6444, 0.8779, 0.0441], ["As", 0.8903, 0.6244, 0.04], ["Ga", 0.0285, 0.2521, 0.0052], ["Ga", 0.2383, 0.0558, 0.9901], ["Ga", 0.0582, 0.716, 0.99], ["Ga", 0.2549, 0.4852, 0.0048], ["Ga", 0.4738, 0.2961, 0.012], ["Ga", 0.7727, 0.9825, 0.9879], ["Ga", 0.548, 0.7352, 0.997], ["Ga", 0.7347, 0.4973, 0.0093], ["O", 0.8602, 0.7753, 0.7757], ["Zr", 0.0801, 0.5992, 0.5549], ["O", 0.3277, 0.3632, 0.4863], ["Zr", 0.2152, 0.3965, 0.8463], ["O", 0.7942, 0.0277, 0.5825], ["Hf", 0.5142, 0.748, 0.885], ["O", 0.9755, 0.8984, 0.6099], ["Zr", 0.3518, 0.8531, 0.689], ["O", 0.4679, 0.5175, 0.7232], ["O", 0.3441, 0.7353, 0.9002], ["O", 0.506, 0.7568, 0.8161], ["Hf", 0.0318, 0.7673, 0.7889], ["Zr", 0.3688, 0.0561, 0.6003], ["O", 0.4719, 0.1646, 0.6457], ["Zr", 0.5577, 0.5065, 0.5858], ["Zr", 0.1849, 0.7281, 0.8767], ["Hf", 0.5192, 0.4641, 0.8351], ["O", 0.5067, 0.9245, 0.8702], ["O", 0.54, 0.2632, 0.9589], ["Zr", 0.9293, 0.2644, 0.6651], ["O", 0.2189, 0.2883, 0.9049], ["O", 0.19, 0.0134, 0.5897], ["Zr", 0.3891, 0.4159, 0.6758], ["O", 0.384, 0.4371, 0.6111], ["Zr", 0.6339, 0.0751, 0.5576], ["Zr", 0.8543, 0.9897, 0.6471], ["O", 0.3597, 0.0801, 0.9435], ["Zr", 0.3419, 0.7386, 0.5539], ["Hf", 0.8015, 0.5152, 0.6548], ["O", 0.6936, 0.6047, 0.7111], ["O", 0.1702, 0.2347, 0.8182], ["O", 0.8437, 0.0561, 0.7721], ["Hf", 0.4888, 0.1841, 0.8167], ["O", 0.1447, 0.1981, 0.5003], ["O", 0.2458, 0.5201, 0.696], ["O", 0.9941, 0.0931, 0.6684], ["O", 0.2828, 0.2143, 0.5768], ["O", 0.5848, 0.3283, 0.7947], ["O", 0.0018, 0.7618, 0.8525], ["O", 0.1114, 0.1423, 0.9696], ["Hf", 0.2575, 0.5888, 0.7631], ["O", 0.1312, 0.5646, 0.977], ["Zr", 0.802, 0.7634, 0.7129], ["O", 0.2704, 0.5784, 0.5524], ["O", 0.528, 0.2877, 0.7071], ["O", 0.2545, 0.8804, 0.8324], ["O", 0.6392, 0.6058, 0.9761], ["O", 0.0904, 0.6524, 0.7399], ["Hf", 0.8834, 0.3703, 0.5614], ["Hf", 0.0309, 0.5009, 0.9225], ["O", 0.5415, 0.1634, 0.8861], ["O", 0.1096, 0.6575, 0.6201], ["O", 0.73, 0.8098, 0.567], ["O", 0.0812, 0.0687, 0.8746], ["Hf", 0.6991, 0.5408, 0.9155], ["O", 0.3639, 0.7358, 0.7466], ["O", 0.7458, 0.4022, 0.9583], ["O", 0.5248, 0.8353, 0.9483], ["Hf", 0.1465, 0.8459, 0.6157], ["O", 0.5293, 0.5669, 0.8884], ["O", 0.5067, 0.7646, 0.6768], ["O", 0.5019, 0.6806, 0.581], ["O", 0.9876, 0.2402, 0.5962], ["O", 0.9421, 0.7245, 0.5449], ["O", 0.6546, 0.8277, 0.7497], ["O", 0.3387, 0.85, 0.6113], ["Zr", 0.5433, 0.6874, 0.7467], ["O", 0.473, 0.466, 0.5304], ["O", 0.9187, 0.9059, 0.7044], ["O", 0.3492, 0.7932, 0.4942], ["O", 0.6726, 0.0673, 0.9507], ["Hf", 0.5197, 0.0086, 0.9255], ["O", 0.0061, 0.241, 0.7297], ["O", 0.7113, 0.463, 0.5565], ["O", 0.5795, 0.038, 0.7994], ["Hf", 0.0796, 0.5873, 0.6779], ["O", 0.1708, 0.0915, 0.7527], ["Zr", 0.8886, 0.8931, 0.5491], ["O", 0.8527, 0.8872, 0.4821], ["O", 0.7055, 0.6592, 0.4962], ["O", 0.4025, 0.3288, 0.8579], ["Hf", 0.6032, 0.7976, 0.6186], ["O", 0.9316, 0.5042, 0.5156], ["Zr", 0.9929, 0.0521, 0.7364], ["Zr", 0.6265, 0.4243, 0.738], ["Hf", 0.6956, 0.2535, 0.9217], ["Hf", 0.1096, 0.1491, 0.559], ["O", 0.7348, 0.8553, 0.6595], ["Zr", 0.2925, 0.3936, 0.553], ["Zr", 0.7877, 0.633, 0.5518], ["O", 0.3539, 0.0745, 0.8322], ["O", 0.0539, 0.7373, 0.9299], ["Zr", 0.6373, 0.2565, 0.6492], ["O", 0.6138, 0.2253, 0.5844], ["O", 0.8244, 0.2619, 0.5168], ["O", 0.906, 0.6479, 0.6797], ["O", 0.1186, 0.6265, 0.4852], ["O", 0.8519, 0.8752, 0.955], ["O", 0.8757, 0.5834, 0.9121], ["O", 0.4537, 0.0346, 0.5343], ["Zr", 0.3841, 0.2567, 0.9204], ["O", 0.6087, 0.5538, 0.7886], ["O", 0.9082, 0.5342, 0.5963], ["Zr", 0.8671, 0.7878, 0.8991], ["O", 0.9919, 0.4345, 0.6708], ["O", 0.5505, 0.9646, 0.604], ["O", 0.1801, 0.6736, 0.8128], ["O", 0.3515, 0.3703, 0.977], ["O", 0.3753, 0.22, 0.7673], ["O", 0.8007, 0.3458, 0.6234], ["Zr", 0.4186, 0.9128, 0.8058], ["Zr", 0.1741, 0.2714, 0.7515], ["O", 0.4063, 0.972, 0.7404], ["O", 0.6371, 0.1089, 0.4906], ["O", 0.6625, 0.3895, 0.879], ["O", 0.6959, 0.6255, 0.6167], ["O", 0.0079, 0.3524, 0.9575], ["O", 0.8584, 0.2014, 0.9106], ["O", 0.3585, 0.5152, 0.8137], ["O", 0.7724, 0.146, 0.667], ["O", 0.7955, 0.9045, 0.8562], ["O", 0.3171, 0.022, 0.6659], ["O", 0.1177, 0.4149, 0.5581], ["O", 0.034, 0.3781, 0.8727], ["O", 0.1758, 0.5466, 0.8858], ["O", 0.0069, 0.0201, 0.5245], ["Hf", 0.1761, 0.0463, 0.8221], ["O", 0.1696, 0.4336, 0.7804], ["Zr", 0.0346, 0.2163, 0.9056], ["O", 0.5861, 0.4337, 0.6481], ["Zr", 0.7401, 0.9385, 0.7976], ["O", 0.1658, 0.7794, 0.5559], ["O", 0.0565, 0.9369, 0.7861], ["O", 0.7671, 0.374, 0.7024], ["Hf", 0.3974, 0.1406, 0.7074], ["O", 0.2806, 0.2762, 0.6936], ["O", 0.6973, 0.7149, 0.8951], ["O", 0.1871, 0.8049, 0.6792]]}, "definitions": "The barrier for holes is the channel's valence edge less the insulator's, and that for electrons is the insulator's conduction edge less the channel's. By our own rule, the glass's valence edge passes over one filled level for every 20 anions, which in oxides usually puts it 0.2 to 0.7 eV under the highest, and with nitrogen can put it further. Its conduction edge passes over up to as many empty levels that are spread over fewer than ten atoms.", "run_times": ["r²SCAN and HSE06 on the channel's crystal in our DFT code (8 atoms): 46 s on 16 vCPUs (Intel Xeon).", "melt, quench and vibrations of the glass with PET-MAD, 6 runs (99 atoms): 1,718 to 1,877 s each on 4 vCPUs (AMD EPYC).", "r²SCAN relaxation of the glass in our DFT code, 6 runs (99 atoms): 141 to 843 s each on 16 vCPUs (AMD EPYC, Intel Xeon).", "levels of the glass in our DFT code, once with HSE06 and twice with dielectric-dependent PBE0, 6 runs (99 atoms): 269 to 452 s each on 16 vCPUs (AMD EPYC).", "melt and quench of the insulator on the channel with PET-MAD, 10 runs (226 atoms): 507 to 1,978 s each on 16 vCPUs (AMD EPYC, Intel Xeon).", "r²SCAN relaxation of the stack in our DFT code, 10 runs (226 atoms): 268 to 491 s each on 16 vCPUs (AMD EPYC, Intel Xeon)."]}